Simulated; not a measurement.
{"formula": "BeTe", "space_group": "F-43m", "property": "the gap in a hybrid made for molecules, with unscreened exchange at long range", "method": {"name": "a long-range corrected hybrid, starting from the crystal as relaxed in r²SCAN", "program": "dft", "settings": {"hybrid": "LC-wPBE"}, "run_in": "LC-ωPBE", "as_run": ["The DFT code calculated the crystal as relaxed in r²SCAN, with no atom moved, in LC-ωPBE, which has no exact exchange at short range and 100% at long range, on PBE."], "in_general": "CAM-B3LYP (Yanai et al., 2004) and LC-ωPBE (Vydrov and Scuseria, 2006) lack a crystal's screening. Spin–orbit coupling and zero-point motion are left out. Allowing for those, in our tests CAM-B3LYP's gaps were 1 to 3 eV too wide in semiconductors and main-group oxides, and LC-ωPBE's 4 to 5, reaching 5 and 7 with partly filled d shells. CAM-B3LYP was within about 1 eV in alkali halides and alkaline-earth fluorides. The DFT code gives the levels and the moments. Our own scripts find the band edges, taking levels between the k-mesh's points from a like hybrid of shorter range.", "caveats": ["Spin–orbit coupling, which is left out, may narrow this gap. In our tests on 257 tellurides, pooled over methods from PBE and r²SCAN to hybrids and G₀W₀, it took 0.2 eV off the gap in the median, and up to 0.6."]}, "notes": ["The DFT code calculated the crystal as relaxed in r²SCAN, with no atom moved, in LC-ωPBE, which has no exact exchange at short range and 100% at long range, on PBE."], "values": {"band_gap_by_LC-ωPBE_in_eV": 6.9}, "structure": {"cell": {"a": 5.658}, "sites": [["Be", "4a", 0, 0, 0], ["Te", "4c", 0.25, 0.25, 0.25]], "relaxed_in": "r²SCAN", "starting_structure": "a calculated one from the Materials Project"}, "notes_on_the_results": {"notes": ["Band gap (LC-ωPBE): 6.90 eV, indirect, from Γ to X. The least direct gap is 9.06 eV, at Γ. Spin–orbit coupling, which is left out, may narrow this gap. In our tests on 257 tellurides, pooled over methods from PBE and r²SCAN to hybrids and G₀W₀, it took 0.2 eV off the gap in the median, and up to 0.6. r²SCAN's own gap is 2.37 eV, and its least direct gap is 4.04 eV."]}, "run_times": {"this_calculation": ["LC-ωPBE single point (2 atoms, 6×6×6 k-mesh): 4 s on 16 vCPUs (Intel Xeon)."]}}